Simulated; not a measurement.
{"material": "Cmcm ScGe(001) on P4/nmm PaAs₂(001)", "family": "joints between two conductors", "design": {"substrate": "PaAs2", "film": "ScGe", "fit": 1}, "method": "One abrupt interface between two stoichiometric slabs in vacuum, at 0 K, with the film strained to the substrate. Indices are on the axes of each space group's standard setting. Each crystal was relaxed beforehand in r²SCAN+rVV10 in VASP. The learned potential PET-MAD ranked its faces and endings, and with D3 chose the arrangement, and but for magnetic metals and some other magnets set the film's thinning and inner displacements and each slab's far face, which DFT holds as they are. r²SCAN+rVV10 in our DFT code (PAW, 480 eV, dipole correction) relaxed up to 6 Å on each side of the interface, and the same atoms of each slab alone, for up to three pairs of endings. The values are those of the pair with the highest work of separation less the cost of its two cuts, which is the potential's less what the bare slabs gain in DFT.", "check_against_measurements": {"summary": "The works were compared with published values for 30 pairs. The 6 pairs of solid elements, whose values rest on estimated surface energies, were 0.27 J/m² off (root mean square), but the 24 of a metal on a carbide, nitride or boride, mostly measured as liquid drops and then raised by 28% (the median by which the solid metals' calculated surface energies exceed their liquids' measured surface tensions), were 1.3 J/m² too high on average, and their differences hardly beat predicting none (1.15 against 1.26 J/m²). The work functions of 41 faces, nearly all of elements, were 0.31 eV off, and 0.11 eV too low on average. Works between other compounds, and the distance, are unchecked. About a fifth of the library was added after this comparison: most of its magnets, ordered alloys and semimetals, every crystal of over 24 atoms, and those with Pr, Nd or a noble gas.", "properties": {"work of separation": {"bar": "missed, with an error in a change of 1.18 J/m², against a bar of 0.45 and 1.44 for predicting no change", "least_change_taken_as_resolved": "1.45 J/m²"}, "contact potential": {"bar": "missed, with an error in a change of 0.41 eV, against a bar of 0.30 and 0.82 for predicting no change", "least_change_taken_as_resolved": "0.45 eV"}}}, "warnings": ["Nothing tests how far the two crystals would react in time, or whether this interface could be grown. Other faces, endings or oxygen contents can give very different values."], "substrate": {"formula": "PaAs2", "space_group": "P4/nmm", "lattice_lengths_A": [3.998, 3.998, 8.139], "face": "(001)", "cells_in_the_ending": 1, "outer_planes_before_relaxing": "As, Pa at 0.7 Å, As₂ at 2.9 Å", "on_the_relaxed_bare_face": "each element's outermost atom lies at a depth of 0.0 Å for As and 0.8 Å for Pa", "bare_work_function_eV": 4.65}, "film": {"formula": "ScGe", "space_group": "Cmcm", "lattice_lengths_A": [4.009, 10.064, 3.758], "face": "(001)", "cells_in_the_ending": 1, "outer_planes_before_relaxing": "ScGe, ScGe at 1.9 Å", "on_the_relaxed_bare_face": "each element's outermost atom lies at a depth of 0.0 Å for Ge and 0.2 Å for Sc", "note": "The lattice lengths are the unstrained crystal's, and the bare levels the strained film's.", "bare_work_function_eV": 3.72}, "fit": "4 cells of ScGe(001) on 5 of PaAs₂(001), with [100] along [100], in 79.9 Å² and 116 atoms; the film is strained by −0.3% and −0.7% in the plane and +0.4% along its normal", "values": {"work_of_separation_J_per_m2": 1.35, "shortest_distance_across_A": 2.5, "contact_potential_eV": -0.93}, "standard_errors": {}, "definitions": {"work_of_separation_J_per_m2": "The energy to part the interface into two relaxed slabs, with the film still strained.", "shortest_distance_across_A": "The shortest distance between an atom of the substrate and one of the film.", "contact_potential_eV": "The film's work function less the substrate's, on the bare faces that join."}, "search": ["the learned potential PET-MAD, with D3's dispersion, relaxed 32 placings, and has a work of separation of 1.55 J/m² for this one", "PaAs₂ ends, before relaxing and in one cell of its face, in As, Pa at 0.7 Å, As₂ at 2.9 Å", "ScGe ends, before relaxing and in one cell of its face, in ScGe, ScGe at 1.9 Å"], "other_endings": [], "bonding": "shortest distance across 2.50 Å (Ge–As, the film's atom first); contacts within 1.17 times their covalent radii and 0.7 Å of both atoms' shortest: Ge–As 2.5 per nm² at 2.50–2.54 Å, Sc–As 8.8 per nm² at 2.59–3.09 Å, Ge–Pa 3.8 per nm² at 3.01–3.56 Å, Sc–Pa 2.5 per nm² at 3.31–3.37 Å", "structure": {"cell_A": [[3.998, 0.0, 0.0], [0.0, 19.988, 0.0], [0.0, 0.0, 40.96]], "symbols": "As Pa As As Pa As As Pa As As Pa As As Pa As As Pa As As Pa As As Pa As As Pa As As Pa As As Pa As As Pa As As Pa As As Pa As As Pa As As Pa As As Pa As As Pa As As Pa As As Pa As Sc Ge Sc Ge Sc Ge Sc Ge Sc Ge Sc Ge Sc Ge Sc Ge Sc Ge Sc Ge Sc Ge Sc Ge Sc Ge Sc Ge Sc Ge Sc Ge Sc Ge Sc Ge Sc Ge Sc Ge Sc Ge Sc Ge Sc Ge Sc Ge Sc Ge Sc Ge Sc Ge Sc Ge", "substrate_atoms": 60, "positions_from_the_learned_potential_A": [[1.99, 0.0, 6.59], [3.99, 2.0, 7.34], [0.0, 19.98, 9.58], [1.99, 1.99, 9.58], [2.0, 0.0, 11.85], [0.0, 2.0, 12.53], [2.0, 0.0, 14.78], [0.0, 2.0, 15.46], [0.01, 19.94, 17.78], [1.98, 1.96, 17.75], [2.02, 19.86, 20.12], [0.01, 1.93, 20.48], [1.99, 4.0, 6.59], [3.99, 6.0, 7.34], [0.0, 3.99, 9.58], [1.99, 5.99, 9.58], [2.0, 4.0, 11.85], [0.0, 6.0, 12.53], [2.0, 4.0, 14.78], [0.0, 6.0, 15.46], [0.01, 4.03, 17.76], [1.99, 6.0, 17.8], [2.01, 3.99, 20.05], [0.01, 6.07, 20.92], [1.99, 8.0, 6.59], [3.99, 10.0, 7.34], [0.0, 7.99, 9.58], [1.99, 9.98, 9.58], [2.0, 8.0, 11.85], [0.0, 9.99, 12.53], [2.0, 8.0, 14.78], [0.0, 9.99, 15.46], [0.01, 7.97, 17.76], [2.0, 9.94, 17.7], [2.02, 8.1, 20.03], [0.01, 10.14, 20.6], [1.99, 12.0, 6.59], [3.99, 14.0, 7.34], [0.0, 11.99, 9.58], [1.99, 13.98, 9.58], [2.0, 11.99, 11.85], [0.0, 13.99, 12.53], [2.0, 11.99, 14.78], [0.0, 13.99, 15.46], [0.02, 11.96, 17.65], [2.0, 13.94, 17.62], [2.01, 12.05, 19.86], [0.01, 13.95, 20.5], [1.99, 15.99, 6.59], [3.99, 18.0, 7.34], [0.0, 15.99, 9.58], [1.99, 17.98, 9.58], [2.0, 15.99, 11.85], [0.0, 17.99, 12.53], [2.0, 15.99, 14.78], [0.0, 17.99, 15.46], [0.01, 16.01, 17.66], [1.99, 18.03, 17.75], [2.01, 15.88, 19.8], [0.01, 17.69, 20.94], [1.98, 16.75, 34.2], [1.98, 13.75, 34.37], [3.98, 14.44, 32.4], [3.98, 17.21, 32.36], [1.98, 16.75, 30.46], [1.98, 14.02, 30.47], [3.98, 14.51, 28.6], [3.98, 17.24, 28.6], [1.98, 16.78, 26.7], [1.98, 14.04, 26.69], [3.98, 14.55, 24.83], [3.98, 17.29, 24.8], [1.99, 16.94, 22.92], [1.97, 14.01, 22.77], [1.98, 6.75, 34.2], [1.98, 3.76, 34.37], [3.98, 4.45, 32.4], [3.98, 7.22, 32.36], [1.98, 6.75, 30.46], [1.98, 4.03, 30.47], [3.98, 4.51, 28.6], [3.98, 7.25, 28.6], [1.98, 6.79, 26.73], [1.98, 4.05, 26.78], [3.98, 4.53, 24.94], [3.98, 7.22, 24.86], [1.99, 6.68, 22.95], [1.97, 3.94, 23.06], [3.98, 1.76, 34.2], [3.98, 18.75, 34.37], [1.98, 19.44, 32.4], [1.98, 2.22, 32.36], [3.98, 1.75, 30.46], [3.98, 19.02, 30.47], [1.98, 19.51, 28.6], [1.98, 2.25, 28.6], [3.98, 1.77, 26.77], [3.98, 19.04, 26.71], [1.98, 19.55, 24.85], [1.98, 2.28, 24.92], [3.98, 1.94, 23.06], [3.98, 19.19, 22.96], [3.98, 11.75, 34.2], [3.98, 8.76, 34.37], [1.98, 9.45, 32.4], [1.98, 12.22, 32.36], [3.98, 11.75, 30.46], [3.98, 9.02, 30.47], [1.98, 9.51, 28.6], [1.98, 12.24, 28.6], [3.98, 11.78, 26.69], [3.98, 9.05, 26.67], [1.98, 9.5, 24.72], [1.98, 12.29, 24.77], [3.98, 11.96, 22.8], [3.98, 8.91, 22.83]], "relaxed_positions_A": [[1.99, 0.0, 6.59], [3.99, 2.0, 7.34], [0.0, 19.98, 9.58], [1.99, 1.99, 9.58], [2.0, 0.0, 11.85], [0.0, 2.0, 12.53], [2.0, 0.0, 14.78], [0.0, 2.0, 15.46], [-0.0, 19.95, 17.78], [2.0, 1.98, 17.76], [2.0, 19.89, 20.07], [-0.0, 1.95, 20.5], [1.99, 4.0, 6.59], [3.99, 6.0, 7.34], [0.0, 3.99, 9.58], [1.99, 5.99, 9.58], [2.0, 4.0, 11.85], [0.0, 6.0, 12.53], [2.0, 4.0, 14.78], [0.0, 6.0, 15.46], [-0.0, 4.04, 17.76], [2.0, 6.01, 17.79], [2.0, 3.99, 20.03], [-0.0, 6.07, 20.89], [1.99, 8.0, 6.59], [3.99, 10.0, 7.34], [0.0, 7.99, 9.58], [1.99, 9.98, 9.58], [2.0, 8.0, 11.85], [0.0, 9.99, 12.53], [2.0, 8.0, 14.78], [0.0, 9.99, 15.46], [0.0, 7.99, 17.77], [2.0, 10.0, 17.7], [2.0, 8.11, 20.01], [-0.0, 10.19, 20.62], [1.99, 12.0, 6.59], [3.99, 14.0, 7.34], [0.0, 11.99, 9.58], [1.99, 13.98, 9.58], [2.0, 11.99, 11.85], [0.0, 13.99, 12.53], [2.0, 11.99, 14.78], [0.0, 13.99, 15.46], [-0.0, 11.97, 17.64], [2.0, 13.94, 17.61], [2.0, 12.1, 19.83], [-0.0, 13.97, 20.56], [1.99, 15.99, 6.59], [3.99, 18.0, 7.34], [0.0, 15.99, 9.58], [1.99, 17.98, 9.58], [2.0, 15.99, 11.85], [0.0, 17.99, 12.53], [2.0, 15.99, 14.78], [0.0, 17.99, 15.46], [-0.0, 16.02, 17.65], [2.0, 18.03, 17.74], [2.0, 15.87, 19.76], [-0.0, 17.71, 20.92], [1.99, 16.75, 34.24], [1.99, 13.76, 34.41], [3.99, 14.45, 32.45], [3.99, 17.22, 32.4], [1.99, 16.75, 30.5], [1.99, 14.03, 30.51], [3.99, 14.51, 28.64], [3.99, 17.25, 28.64], [1.99, 16.8, 26.71], [1.99, 14.07, 26.72], [3.99, 14.52, 24.81], [3.99, 17.26, 24.81], [1.99, 16.94, 22.96], [1.99, 13.95, 22.76], [1.99, 6.76, 34.24], [1.99, 3.76, 34.41], [3.99, 4.45, 32.45], [3.99, 7.22, 32.4], [1.99, 6.76, 30.5], [1.99, 4.03, 30.51], [3.99, 4.52, 28.64], [3.99, 7.25, 28.64], [1.99, 6.79, 26.76], [1.99, 4.07, 26.81], [3.99, 4.54, 24.93], [3.99, 7.22, 24.88], [1.99, 6.67, 22.99], [1.99, 3.92, 23.04], [3.99, 1.76, 34.24], [3.99, 18.76, 34.41], [1.99, 19.44, 32.45], [1.99, 2.23, 32.4], [3.99, 1.76, 30.5], [3.99, 19.02, 30.51], [1.99, 19.51, 28.64], [1.99, 2.25, 28.64], [3.99, 1.79, 26.78], [3.99, 19.06, 26.74], [1.99, 19.54, 24.84], [1.99, 2.29, 24.93], [3.99, 1.96, 23.09], [3.99, 19.21, 22.92], [3.99, 11.75, 34.24], [3.99, 8.76, 34.41], [1.99, 9.45, 32.45], [1.99, 12.22, 32.4], [3.99, 11.75, 30.5], [3.99, 9.03, 30.51], [1.99, 9.52, 28.64], [1.99, 12.25, 28.64], [3.99, 11.81, 26.72], [3.99, 9.07, 26.69], [1.99, 9.51, 24.73], [1.99, 12.25, 24.8], [3.99, 11.92, 22.88], [3.99, 8.89, 22.81]], "largest_force_eV_per_A": 0.014}, "run_times": ["structure search with the learned potential PET-MAD and D3 (116 atoms): 154 s on 16 vCPUs (AMD EPYC).", "r²SCAN+rVV10 relaxation of a slab in our DFT code, 3 runs (60 to 116 atoms): 506 to 4,515 s each on 16 vCPUs (AMD EPYC).", "r²SCAN+rVV10 single point of a slab in our DFT code, 2 runs (60 to 116 atoms): 305 to 3,432 s each on 16 vCPUs (AMD EPYC, Intel Xeon).", "r²SCAN+rVV10 relaxation of a slab in our DFT code (56 atoms): 62 s on 16 vCPUs (AMD EPYC).", "r²SCAN+rVV10 single point of a slab in our DFT code (56 atoms): 35 s on 16 vCPUs (AMD EPYC)."]}